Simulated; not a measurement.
{"material": "amorphous SiO₂/largely crystalline HfO₂ with an oxide layer of 75% B and 25% Ba", "family": "dipole layers between amorphous silica and largely crystalline hafnia", "design": {"dopant": "B", "codopant": "Ba", "share": 25}, "added_cations_1e14_per_cm2": {"B": 5.44, "Ba": 1.81}, "method": "Learned potentials made this structure. NEP89 quenched the two films, and PET-MAD relaxed them, and then, with every mass set to 25 u, melted the middle of the stack at 5000 K, held it at 3200 K for 4.5 ps, cooled it to 1400 K in 9 ps and then to 100 K, and relaxed it. r²SCAN at 500 eV (PAW, Γ point, dipole correction) then relaxed it for up to 12 steps, towards 0.12 eV/Å. Atoms tagged 0 stayed where the potentials put them, and those tagged 2 moved as one body. The undoped stacks' and crystalline oxides' values were calculated beforehand in the DFT code, with the same PAW files. A threshold shift is the vacuum step of a blank, which is the same stack with a layer of HfO₂, less this stack's.", "check_against_measurements": "This method missed its check: for six elements, differences between mean shifts were 0.32 V off, where 0.25 was allowed and predicting no change gives 0.44. That supports a large change's direction, and not its size. The other quantities are unchecked. No measured shift was compared for B. No measured shift was compared for Ba.", "limits": "There is no silicon channel, gate metal or fixed charge, and the layer was put at the interface by hand. The potentials have no explicit long-range electrostatics. PET-MAD's energies favour large dipoles more than r²SCAN's do, so it probably exaggerates differences between layers. The slab's free faces can set its gap. The melt's height is fixed by an assumed volume for each oxide, which the added thickness mostly repeats.", "note": "This is one small glass. Its step scatters from glass to glass by 0.6 to 1.2 V, depending on the layer, so only the mean of many is a prediction. A state's shares are as the DFT code divides it among the atoms, and another division would give other shares.", "zero_of_the_shifts": "The blank only adds HfO₂ to HfO₂, which should shift nothing, yet its vacuum step lies 0.26 ± 0.05 V from that of the stack with no layer, for an unknown cause. So the zero of these shifts is unsure by about that much, and those from the blank were mostly more negative than the measured ones.", "threshold_shift_of_all_cells_V": {"mean": -0.662, "standard_error": 0.083, "cells": 128, "mean_from_the_stack_with_no_layer": -0.397}, "r2SCAN": {"vacuum_step_hafnia_less_silica_eV": -0.935, "slab_gap_eV": 4.35, "highest_filled_state_shares": {"O": 0.93, "Si": 0.06, "Hf": 0.0, "Ba": 0.0, "B": 0.01}, "lowest_empty_state_shares": {"O": 0.4, "Si": 0.0, "Hf": 0.6, "Ba": 0.0, "B": 0.0}, "threshold_shift_V": 0.167, "largest_force_left_eV_per_angstrom": 0.114, "dopants": {"B": {"effective_coordination_number": 2.65, "oxygen_bond_angstrom": 1.333, "share_of_its_oxygens_on_Si": 0.19, "share_of_its_oxygens_on_Hf": 0.62}, "Ba": {"effective_coordination_number": 5.65, "oxygen_bond_angstrom": 2.737, "share_of_its_oxygens_on_Si": 0.42, "share_of_its_oxygens_on_Hf": 0.5}}, "Si_O_Si_bridges": 44, "oxygens_on_one_Si": 8, "O_O_bonds": 0}, "structure_from_the_learned_potentials": {"cell_angstrom": [10.5, 10.5, 29.0], "elements": "O Si Si O O Si Si O O Si O O O O O O Si Si O O O O O Si O O O O O Si O O Si Si Si O O O O O Si O Si O O Si O Si O O O O O O Si Si Si O Si O Si O O O O O Si Si Si O O O O O Hf O O O O O Hf O Hf O Hf O O O O Hf O O O O O Hf O Hf Hf O Hf O O Hf Hf O O O O Hf O O Hf O O Hf Hf O Hf Hf O Hf Hf O O O Hf O O O O Hf O Hf O O Hf Hf O O O O O O O O O Ba B B O B B Ba O O B O O O B O O", "tags": "1000100101101101111100110000111110100111001011001001100111001011001001112222122121212212112222211222212112121122122112121111112121122112221111111111111111111111111", "positions_angstrom": [[1.148, 3.28, 10.803], [0.858, 0.258, 6.579], [0.683, 7.931, 6.231], [0.767, 7.976, 7.861], [7.108, 3.692, 13.111], [5.648, 7.048, 6.485], [1.409, 3.101, 6.644], [4.001, 5.933, 12.328], [6.904, 7.275, 5.433], [3.757, 0.957, 11.637], [10.309, 9.581, 12.396], [8.52, 2.298, 8.106], [5.247, 0.36, 11.488], [6.898, 5.957, 17.858], [2.857, 6.079, 7.951], [2.769, 10.272, 12.184], [2.384, 6.12, 12.088], [8.078, 6.104, 16.691], [8.822, 7.845, 11.215], [2.022, 8.844, 10.061], [10.346, 3.455, 6.386], [1.143, 9.414, 5.697], [3.82, 2.042, 12.852], [9.336, 9.419, 11.182], [4.306, 6.373, 5.83], [8.108, 4.556, 6.885], [7.948, 8.412, 7.518], [8.141, 2.042, 5.633], [7.948, 10.322, 11.289], [7.644, 2.61, 9.441], [8.599, 5.377, 11.735], [2.13, 6.037, 10.482], [4.91, 6.86, 11.286], [8.178, 8.204, 5.897], [6.545, 0.109, 10.56], [1.36, 10.481, 8.102], [1.685, 6.778, 5.703], [3.087, 1.566, 10.274], [6.308, 9.379, 9.515], [1.97, 7.656, 12.498], [8.206, 0.493, 6.187], [6.148, 6.028, 7.634], [8.388, 3.818, 12.148], [6.993, 0.261, 7.282], [1.34, 2.719, 17.819], [2.672, 8.8, 11.53], [1.627, 2.932, 8.231], [8.802, 3.104, 6.71], [10.006, 9.562, 9.691], [5.395, 8.51, 7.215], [6.852, 3.969, 9.136], [8.429, 2.867, 10.829], [4.658, 6.3, 9.799], [9.749, 0.4, 6.701], [2.838, 5.842, 6.357], [2.303, 2.884, 9.71], [7.969, 6.555, 10.834], [6.49, 6.824, 11.481], [6.639, 9.308, 7.95], [1.596, 1.596, 6.011], [0.832, 3.561, 12.372], [2.412, 4.269, 6.071], [4.229, 8.318, 11.396], [6.591, 1.446, 9.675], [9.667, 7.594, 5.708], [8.064, 9.692, 5.192], [3.274, 5.597, 9.405], [0.899, 9.18, 8.952], [7.376, 5.182, 8.202], [8.138, 6.16, 9.268], [9.809, 3.488, 12.856], [3.461, 4.008, 9.597], [4.662, 6.522, 21.997], [4.332, 8.271, 23.808], [3.184, 10.022, 23.382], [7.141, 4.772, 23.761], [8.071, 3.177, 15.883], [9.586, 8.275, 23.805], [7.184, 10.025, 21.802], [9.044, 10.056, 18.138], [0.52, 1.272, 22.275], [6.337, 10.399, 18.106], [5.777, 4.771, 22.283], [7.347, 5.78, 15.284], [3.187, 3.021, 23.379], [1.889, 4.777, 23.758], [6.158, 1.266, 20.237], [7.19, 6.516, 21.8], [1.003, 9.924, 18.131], [7.539, 10.092, 19.577], [4.66, 3.022, 21.989], [4.658, 10.024, 21.997], [9.911, 6.525, 21.992], [1.888, 1.272, 23.748], [9.585, 4.777, 23.808], [10.119, 8.347, 18.374], [3.593, 10.39, 18.028], [8.44, 6.522, 23.385], [5.775, 1.274, 22.286], [9.583, 1.268, 23.803], [8.438, 3.023, 23.39], [4.344, 6.779, 18.571], [1.934, 3.026, 21.795], [2.221, 3.054, 19.678], [2.727, 3.539, 16.485], [7.19, 3.022, 21.803], [8.712, 1.278, 19.877], [9.91, 3.026, 21.999], [0.878, 1.29, 20.049], [10.223, 1.213, 18.338], [9.904, 10.022, 21.987], [7.144, 8.272, 23.753], [7.679, 3.031, 19.739], [1.934, 10.019, 21.794], [1.939, 6.521, 21.795], [4.979, 1.265, 18.599], [7.532, 6.35, 19.805], [4.329, 1.276, 23.807], [5.07, 4.747, 18.304], [3.187, 6.521, 23.383], [1.22, 7.541, 15.683], [2.382, 10.123, 19.632], [2.161, 6.425, 19.709], [6.283, 3.043, 18.291], [1.188, 6.854, 17.935], [4.783, 10.152, 14.849], [0.525, 4.776, 22.28], [6.03, 4.87, 20.149], [1.891, 8.274, 23.752], [8.635, 4.783, 19.916], [1.936, 5.307, 16.284], [8.438, 10.021, 23.384], [7.141, 1.276, 23.762], [6.5, 3.887, 15.01], [5.836, 8.085, 20.023], [4.331, 4.768, 23.802], [0.524, 8.276, 22.277], [5.773, 8.273, 22.283], [8.741, 9.957, 14.947], [3.435, 1.37, 20.054], [0.992, 4.784, 20.158], [8.936, 7.448, 16.903], [9.207, 4.94, 16.971], [0.771, 8.154, 20.111], [2.962, 2.176, 15.075], [10.307, 1.017, 16.154], [9.028, 2.839, 18.004], [9.704, 7.705, 13.984], [4.599, 7.773, 19.469], [1.444, 6.564, 16.564], [5.852, 1.906, 15.104], [5.364, 0.748, 14.95], [9.45, 0.278, 15.545], [2.383, 9.9, 15.764], [8.52, 8.127, 19.66], [3.414, 8.317, 19.974], [8.804, 3.638, 16.921], [4.762, 4.403, 16.195], [3.808, 2.961, 18.055], [1.529, 2.448, 13.291], [2.789, 2.233, 13.731], [1.449, 5.031, 12.815], [3.383, 4.767, 19.541]]}, "structure_after_r2SCAN": {"cell_angstrom": [10.5, 10.5, 29.0], "elements": "O Si Si O O Si Si O O Si O O O O O O Si Si O O O O O Si O O O O O Si O O Si Si Si O O O O O Si O Si O O Si O Si O O O O O O Si Si Si O Si O Si O O O O O Si Si Si O O O O O Hf O O O O O Hf O Hf O Hf O O O O Hf O O O O O Hf O Hf Hf O Hf O O Hf Hf O O O O Hf O O Hf O O Hf Hf O Hf Hf O Hf Hf O O O Hf O O O O Hf O Hf O O Hf Hf O O O O O O O O O Ba B B O B B Ba O O B O O O B O O", "tags": "1000100101101101111100110000111110100111001011001001100111001011001001112222122121212212112222211222212112121122122112121111112121122112221111111111111111111111111", "positions_angstrom": [[1.446, 3.149, 10.916], [0.858, 0.258, 6.579], [0.683, 7.931, 6.231], [0.767, 7.976, 7.861], [7.428, 3.541, 13.103], [5.648, 7.048, 6.485], [1.409, 3.101, 6.644], [4.13, 5.908, 12.31], [6.904, 7.275, 5.433], [3.864, 0.91, 11.52], [10.451, 9.502, 12.383], [8.52, 2.298, 8.106], [5.338, 0.273, 11.481], [7.964, 5.475, 17.877], [2.857, 6.079, 7.951], [2.866, 10.251, 12.108], [2.521, 6.085, 12.077], [9.118, 5.635, 16.696], [8.93, 7.789, 11.226], [2.047, 8.801, 10.028], [10.346, 3.455, 6.386], [1.143, 9.414, 5.697], [3.917, 2.07, 12.644], [9.42, 9.362, 11.221], [4.306, 6.373, 5.83], [8.108, 4.556, 6.885], [7.948, 8.412, 7.518], [8.141, 2.042, 5.633], [8.032, 10.26, 11.352], [7.688, 2.629, 9.447], [8.76, 5.33, 11.71], [2.235, 5.955, 10.483], [5.013, 6.821, 11.244], [8.178, 8.204, 5.897], [6.656, 0.069, 10.588], [1.36, 10.481, 8.102], [1.685, 6.778, 5.703], [3.256, 1.466, 10.102], [6.395, 9.364, 9.522], [2.092, 7.623, 12.471], [8.206, 0.493, 6.187], [6.148, 6.028, 7.634], [8.647, 3.76, 12.088], [6.993, 0.261, 7.282], [2.36, 2.327, 17.853], [2.747, 8.772, 11.47], [1.627, 2.932, 8.231], [8.802, 3.104, 6.71], [10.024, 9.561, 9.704], [5.395, 8.51, 7.215], [6.852, 3.969, 9.136], [8.616, 2.878, 10.735], [4.74, 6.239, 9.769], [9.749, 0.4, 6.701], [2.838, 5.842, 6.357], [2.436, 2.813, 9.654], [8.081, 6.506, 10.839], [6.59, 6.763, 11.457], [6.639, 9.308, 7.95], [1.596, 1.596, 6.011], [1.098, 3.499, 12.464], [2.412, 4.269, 6.071], [4.298, 8.27, 11.315], [6.691, 1.438, 9.753], [9.667, 7.594, 5.708], [8.064, 9.692, 5.192], [3.352, 5.547, 9.369], [0.899, 9.18, 8.952], [7.376, 5.182, 8.202], [8.185, 6.13, 9.258], [10.046, 3.388, 12.799], [3.57, 3.954, 9.478], [5.845, 6.071, 22.003], [5.515, 7.82, 23.814], [4.367, 9.57, 23.388], [8.324, 4.321, 23.768], [8.91, 2.734, 15.822], [10.768, 7.823, 23.811], [8.367, 9.574, 21.808], [10.136, 9.609, 18.147], [1.703, 0.821, 22.282], [7.408, 9.922, 18.142], [6.96, 4.32, 22.29], [8.33, 5.418, 15.294], [4.37, 2.57, 23.386], [3.072, 4.326, 23.764], [7.302, 0.834, 20.226], [8.373, 6.065, 21.806], [2.087, 9.501, 18.142], [8.652, 9.648, 19.578], [5.843, 2.571, 21.995], [5.841, 9.573, 22.004], [11.094, 6.074, 21.998], [3.07, 0.821, 23.754], [10.768, 4.326, 23.814], [11.232, 7.906, 18.371], [4.657, 9.986, 17.987], [9.623, 6.071, 23.391], [6.958, 0.823, 22.293], [10.766, 0.816, 23.81], [9.621, 2.572, 23.396], [5.43, 6.326, 18.626], [3.117, 2.575, 21.802], [3.336, 2.6, 19.687], [3.678, 3.178, 16.498], [8.373, 2.571, 21.81], [9.845, 0.853, 19.878], [11.093, 2.575, 22.006], [2.017, 0.849, 20.054], [11.309, 0.79, 18.352], [11.087, 9.571, 21.993], [8.326, 7.82, 23.76], [8.771, 2.587, 19.717], [3.117, 9.568, 21.801], [3.122, 6.07, 21.802], [6.073, 0.831, 18.594], [8.676, 5.894, 19.802], [5.512, 0.825, 23.814], [6.133, 4.295, 18.353], [4.37, 6.07, 23.389], [2.071, 7.188, 15.728], [3.495, 9.686, 19.626], [3.298, 5.992, 19.716], [7.33, 2.598, 18.286], [2.297, 6.417, 17.942], [5.611, 9.883, 14.514], [1.708, 4.325, 22.287], [7.184, 4.4, 20.162], [3.074, 7.823, 23.758], [9.772, 4.32, 19.854], [2.89, 4.927, 16.199], [9.621, 9.57, 23.39], [8.324, 0.825, 23.769], [7.323, 3.592, 15.072], [6.985, 7.611, 20.028], [5.514, 4.316, 23.809], [1.707, 7.824, 22.283], [6.956, 7.822, 22.29], [9.466, 9.753, 15.137], [4.582, 0.916, 20.062], [2.137, 4.349, 20.162], [9.982, 6.965, 16.95], [10.197, 4.417, 16.878], [1.931, 7.723, 20.105], [3.553, 1.917, 14.989], [11.362, 0.554, 16.157], [10.0, 2.305, 17.886], [10.201, 7.547, 14.024], [5.731, 7.337, 19.497], [2.408, 6.176, 16.538], [6.517, 1.647, 15.087], [6.123, 0.492, 14.752], [10.344, -0.043, 15.65], [3.37, 9.476, 15.782], [9.665, 7.668, 19.678], [4.574, 7.926, 19.99], [9.731, 3.129, 16.823], [5.701, 4.098, 16.256], [4.841, 2.521, 18.027], [1.802, 2.553, 13.565], [3.092, 2.174, 13.732], [1.582, 5.032, 12.837], [4.514, 4.305, 19.613]]}, "run_times": ["melt and quench of 2 cells with the learned potential PET-MAD, 64 runs (163 atoms): 2,264 to 5,945 s each on 4 vCPUs (AMD EPYC, Intel Xeon).", "r²SCAN relaxation, 128 runs (163 atoms): 100 to 1,123 s each on 16 vCPUs (AMD EPYC, Intel Xeon).", "HSE06 single point, 4 runs (163 atoms): 363 to 443 s each on 16 vCPUs (AMD EPYC)."]}